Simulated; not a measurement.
{"formula": "Mg8Sb", "space_group": "I4/mmm", "property": "Bader charges", "method": {"name": "r²SCAN, with Bader's analysis of the density", "program": "our DFT code", "known_error": "In our tests on over 100 crystals, our DFT code's and VASP's mean charges of an element differed by 0.01 e in the median, and by about 0.3 e at most, in perchlorates, where our DFT code's match a calculation with all the electrons."}, "notes": ["Sites are numbered by element in the order of the structure's list, and are given only where an element's atoms differ by 0.05 e or more.", "A Bader charge is not an oxidation state: in a salt it's usually smaller, and in an alloy it also counts how the atoms share the space.", "Our own script averages the atoms' charges, and gives any maximum of the density on a bond between two like atoms of a non-metal or metalloid to those atoms.", "Electrons between the atoms, as in an electride, count as an atom's unless the density has a maximum there.", "The values leave out spin–orbit coupling."], "values": {"mean_charges_e": {"Mg": 0.35, "Sb": -2.78}, "charges_of_unlike_sites_e": {"Mg1": 0.2, "Mg2": 0.49}, "mean_basin_volumes_Å3": {"Mg": 19.0, "Sb": 52.6}}, "structure": {"cell": {"a": 9.707, "c": 4.344}, "sites": [["Mg", "8h", 0.332, 0.332, 0], ["Mg", "8i", 0.335, 0, 0], ["Sb", "2a", 0, 0, 0]], "relaxed_in": "r²SCAN", "starting_structure": "a calculated one from the Alexandria database"}, "ground_state": {"method": "r²SCAN", "program": "our DFT code", "energy_above_hull_meV_per_atom": 90, "magnetic_order": "none"}, "run_times": {"this_property": ["Our DFT code, r²SCAN single point with Bader charges (9 atoms, 648 k-points): 41 s on 4 vCPUs (AMD EPYC)."]}}